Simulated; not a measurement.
{"series": "Nb adatoms at steps of Pd", "what_changes": "the step", "about": "These values are gathered from the members' own records, and the series may have further members that aren't given here. A pair of members is compared in the methods that have both. The methods disagree on it if two put it in opposite orders, each by more than any stated margin, and it's otherwise too close to tell if one is within that margin. Signs are counted likewise. A percentage is null where the mean size is within the margin. Agreement between methods doesn't show that they're right.", "quantities": [{"quantity": "barrier for hopping along the step's foot, in eV", "methods_and_checks": ["Plane-wave PAW in the DFT code. Sites and paths were searched on a learned potential that was corrected to each member's first method, and were converged in every semilocal one, while any hybrid's values are single points. The steps lie only four to six rows apart, and wider terraces weren't tried. That, the slab's thinness and its k-mesh can each move a small value by a large part of itself. A barrier for hopping is the highest saddle on the lowest route that was found from the adatom's lowest site to a copy of it, less that site's energy. Against 5 measured barriers along steps, r²SCAN+rVV10's median error is 35% (0.27 eV), and against 10 measured Ehrlich–Schwoebel barriers it is 0.15 eV (120% of their mean size), with 0.68 eV the worst. PBEsol's are 39% and 136%, and RPBE's 30% and 98%. Always guessing the median measured value would err by 18% and 0.05 eV (44%), so both miss our marks. It was noticed afterwards that one measured descent probably counts from a trap at the step's brink. Counted so, r²SCAN+rVV10's median error falls to 0.10 eV (85%), which still misses. Real steps have kinks, at which descent can be easier."], "members": [{"member": "a B step (with a triangular microfacet) of Pd(111)", "note": "Its own record lists a doubt, and the adatom is only metastable on the surface.", "PBEsol": 0.399, "r²SCAN+rVV10": 0.423, "RPBE": 0.22}, {"member": "an A step (with a square microfacet) of Pd(111)", "note": "Its own record lists a doubt, and the adatom is only metastable on the surface.", "PBEsol": 0.808, "r²SCAN+rVV10": 0.795, "RPBE": 0.762}], "agreement": {"margin": 0.02, "all methods": {"on_each_member's_sign": {"agree": 2, "disagree": 0}, "on_each_pair's_order": {"agree": 1, "disagree": 0}}, "r²SCAN+rVV10 against PBEsol": {"on_each_member's_sign": {"agree": 2, "disagree": 0}, "on_each_pair's_order": {"agree": 1, "disagree": 0}, "mean_difference": 0.0055, "mean_absolute_difference_as_percent_of_the_mean_size": 3.1, "mean_absolute_difference_in_changes_between_members_as_percent_of_their_mean_size": 9.0}, "RPBE against PBEsol": {"on_each_member's_sign": {"agree": 2, "disagree": 0}, "on_each_pair's_order": {"agree": 1, "disagree": 0}, "mean_difference": -0.113, "mean_absolute_difference_as_percent_of_the_mean_size": 18.6, "mean_absolute_difference_in_changes_between_members_as_percent_of_their_mean_size": 32.5}}}, {"quantity": "Ehrlich–Schwoebel barrier, by a hop, in eV", "methods_and_checks": ["Plane-wave PAW in the DFT code. Sites and paths were searched on a learned potential that was corrected to each member's first method, and were converged in every semilocal one, while any hybrid's values are single points. The steps lie only four to six rows apart, and wider terraces weren't tried. That, the slab's thinness and its k-mesh can each move a small value by a large part of itself. An Ehrlich–Schwoebel barrier is the descent's saddle less that of the terrace's hop. Against 5 measured barriers along steps, r²SCAN+rVV10's median error is 35% (0.27 eV), and against 10 measured Ehrlich–Schwoebel barriers it is 0.15 eV (120% of their mean size), with 0.68 eV the worst. PBEsol's are 39% and 136%, and RPBE's 30% and 98%. Always guessing the median measured value would err by 18% and 0.05 eV (44%), so both miss our marks. It was noticed afterwards that one measured descent probably counts from a trap at the step's brink. Counted so, r²SCAN+rVV10's median error falls to 0.10 eV (85%), which still misses. Real steps have kinks, at which descent can be easier."], "members": [{"member": "a B step (with a triangular microfacet) of Pd(111)", "note": "Its own record lists a doubt, and the adatom is only metastable on the surface.", "PBEsol": 1.36, "r²SCAN+rVV10": 1.358, "RPBE": 1.228}, {"member": "an A step (with a square microfacet) of Pd(111)", "note": "Its own record lists a doubt, and the adatom is only metastable on the surface.", "PBEsol": 1.539, "r²SCAN+rVV10": 1.467, "RPBE": 1.457}], "agreement": {"margin": 0.02, "all methods": {"on_each_member's_sign": {"agree": 2, "disagree": 0}, "on_each_pair's_order": {"agree": 1, "disagree": 0}}, "r²SCAN+rVV10 against PBEsol": {"on_each_member's_sign": {"agree": 2, "disagree": 0}, "on_each_pair's_order": {"agree": 1, "disagree": 0}, "mean_difference": -0.037, "mean_absolute_difference_as_percent_of_the_mean_size": 2.6, "mean_absolute_difference_in_changes_between_members_as_percent_of_their_mean_size": 39.1}, "RPBE against PBEsol": {"on_each_member's_sign": {"agree": 2, "disagree": 0}, "on_each_pair's_order": {"agree": 1, "disagree": 0}, "mean_difference": -0.107, "mean_absolute_difference_as_percent_of_the_mean_size": 7.4, "mean_absolute_difference_in_changes_between_members_as_percent_of_their_mean_size": 27.9}}}, {"quantity": "Ehrlich–Schwoebel barrier, by exchange, in eV", "methods_and_checks": ["Plane-wave PAW in the DFT code. Sites and paths were searched on a learned potential that was corrected to each member's first method, and were converged in every semilocal one, while any hybrid's values are single points. The steps lie only four to six rows apart, and wider terraces weren't tried. That, the slab's thinness and its k-mesh can each move a small value by a large part of itself. An Ehrlich–Schwoebel barrier is the descent's saddle less that of the terrace's hop. Against 5 measured barriers along steps, r²SCAN+rVV10's median error is 35% (0.27 eV), and against 10 measured Ehrlich–Schwoebel barriers it is 0.15 eV (120% of their mean size), with 0.68 eV the worst. PBEsol's are 39% and 136%, and RPBE's 30% and 98%. Always guessing the median measured value would err by 18% and 0.05 eV (44%), so both miss our marks. It was noticed afterwards that one measured descent probably counts from a trap at the step's brink. Counted so, r²SCAN+rVV10's median error falls to 0.10 eV (85%), which still misses. Real steps have kinks, at which descent can be easier."], "members": [{"member": "a B step (with a triangular microfacet) of Pd(111)", "note": "Its own record lists a doubt, and the adatom is only metastable on the surface.", "PBEsol": 0.035, "r²SCAN+rVV10": 0.089, "RPBE": 0.054}, {"member": "an A step (with a square microfacet) of Pd(111)", "note": "Its own record lists a doubt, and the adatom is only metastable on the surface.", "PBEsol": 0.191, "r²SCAN+rVV10": 0.234, "RPBE": 0.178}], "agreement": {"margin": 0.02, "all methods": {"on_each_member's_sign": {"agree": 2, "disagree": 0}, "on_each_pair's_order": {"agree": 1, "disagree": 0}}, "r²SCAN+rVV10 against PBEsol": {"on_each_member's_sign": {"agree": 2, "disagree": 0}, "on_each_pair's_order": {"agree": 1, "disagree": 0}, "mean_difference": 0.0485, "mean_absolute_difference_as_percent_of_the_mean_size": 42.9, "mean_absolute_difference_in_changes_between_members_as_percent_of_their_mean_size": 7.1}, "RPBE against PBEsol": {"on_each_member's_sign": {"agree": 2, "disagree": 0}, "on_each_pair's_order": {"agree": 1, "disagree": 0}, "mean_difference": 0.003, "mean_absolute_difference_as_percent_of_the_mean_size": 14.2, "mean_absolute_difference_in_changes_between_members_as_percent_of_their_mean_size": 20.5}}}, {"quantity": "energy at the step's foot, from the terrace, in eV", "methods_and_checks": ["Plane-wave PAW in the DFT code. Sites and paths were searched on a learned potential that was corrected to each member's first method, and were converged in every semilocal one, while any hybrid's values are single points. The steps lie only four to six rows apart, and wider terraces weren't tried. That, the slab's thinness and its k-mesh can each move a small value by a large part of itself. It is negative where the step's foot binds the adatom more strongly than the terrace does. It wasn't checked against measurements."], "members": [{"member": "a B step (with a triangular microfacet) of Pd(111)", "note": "Its own record lists a doubt, and the adatom is only metastable on the surface.", "PBEsol": -1.476, "r²SCAN+rVV10": -1.509, "RPBE": -1.27}, {"member": "a close-packed step of Pd(100)", "note": "Its own record lists a doubt, and the adatom is only metastable on the surface.", "r²SCAN+rVV10": -0.583, "RPBE": -0.472}, {"member": "an A step (with a square microfacet) of Pd(111)", "note": "Its own record lists a doubt, and the adatom is only metastable on the surface.", "PBEsol": -1.545, "r²SCAN+rVV10": -1.528, "RPBE": -1.331}]}, {"quantity": "adsorption energy at the step's foot, in eV", "methods_and_checks": ["Plane-wave PAW in the DFT code. Sites and paths were searched on a learned potential that was corrected to each member's first method, and were converged in every semilocal one, while any hybrid's values are single points. The steps lie only four to six rows apart, and wider terraces weren't tried. That, the slab's thinness and its k-mesh can each move a small value by a large part of itself. An adsorption energy is from the clean slab and the free atom, and is negative where the atom binds. Against 26 measured adsorption energies of metal atoms, nearly all on metals, r²SCAN+rVV10's median error is 26% (0.53 eV; always guessing the measured median gives 15%), and it binds too strongly in 21. That misses our mark of 10%."], "members": [{"member": "a B step (with a triangular microfacet) of Pd(111)", "note": "Its own record lists a doubt, and the adatom is only metastable on the surface.", "PBEsol": -8.427, "r²SCAN+rVV10": -7.393, "RPBE": -6.868}, {"member": "a close-packed step of Pd(100)", "note": "Its own record lists a doubt, and the adatom is only metastable on the surface.", "PBEsol": -8.576, "r²SCAN+rVV10": -7.539, "RPBE": -7.026}, {"member": "an A step (with a square microfacet) of Pd(111)", "note": "Its own record lists a doubt, and the adatom is only metastable on the surface.", "PBEsol": -8.542, "r²SCAN+rVV10": -7.485, "RPBE": -6.992}], "agreement": {"margin": 0.02, "all methods": {"on_each_member's_sign": {"agree": 3, "disagree": 0}, "on_each_pair's_order": {"agree": 3, "disagree": 0}}, "r²SCAN+rVV10 against PBEsol": {"on_each_member's_sign": {"agree": 3, "disagree": 0}, "on_each_pair's_order": {"agree": 3, "disagree": 0}, "mean_difference": 1.04, "mean_absolute_difference_as_percent_of_the_mean_size": 12.2, "mean_absolute_difference_in_changes_between_members_as_percent_of_their_mean_size": 15.4}, "RPBE against PBEsol": {"on_each_member's_sign": {"agree": 3, "disagree": 0}, "on_each_pair's_order": {"agree": 3, "disagree": 0}, "mean_difference": 1.55, "mean_absolute_difference_as_percent_of_the_mean_size": 18.2, "mean_absolute_difference_in_changes_between_members_as_percent_of_their_mean_size": 6.0}}}]}